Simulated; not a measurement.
{"formula": "Ni5SnO4(BO3)2", "space_group": "Pnma", "property": "dielectric response", "method": {"name": "r²SCAN+U (U = 2.4 eV on Ni) finite displacements for the vibrations and the Born charges, by forces and Berry phases, and HSE06 perturbation theory for the electronic permittivity, at 0 K, in its magnetic order", "program": "dft", "known_error": "In our tests of this method on magnetic insulators in which HSE06 gave a value, most of them with a U, the electronic permittivity was typically 5% from the measured one (12 crystals, whose mean errors reached 10%), and the static one typically 7% (15, many measured at room temperature, whose mean errors reached 21%)."}, "notes": ["Perturbation theory here doesn't take r²SCAN with spin, so the electronic permittivity is HSE06's, on the same structure.", "The indices and the reflectance, at normal incidence, hold well below the gap and above the vibrations, and the polarisability is by Clausius and Mossotti's relation. A single permittivity is a mean over directions, and the single index and the reflectance follow from the mean electronic permittivity. The principal indices are listed lowest first, and the birefringence is their spread.", "Tensors have x along a and y in the plane of a and b, and a Born tensor is that of the atom at its site's listed position, with a row for each direction of the field. An element's sites are numbered in the structure's order.", "The listed frequencies are harmonic, at Γ and transverse, with each degenerate set given once. Stability away from Γ wasn't calculated.", "The values leave out spin–orbit coupling.", "The remaining notes are on the crystal's structure and ground state.", "In our tests on oxides of divalent Mn or Ni, the gap in r²SCAN with a U was mostly too narrow, by up to 1.8 eV.", "r²SCAN+U can choose the wrong magnetic order, or give one to a crystal that really has none."], "values": {"static_permittivity": 8.46, "electronic_permittivity": 3.88, "ionic_permittivity": 4.58, "refractive_index": 1.97, "principal_refractive_indices": [1.945, 1.967, 1.999], "birefringence": 0.054, "reflectance_below_the_gap": 0.107, "electronic_polarisability_Å3_per_formula_unit": 20.5, "static_permittivity_tensor": [[8.76, 0, 0], [0, 8.63, 0], [0, 0, 7.99]], "electronic_permittivity_tensor": [[4.0, 0, 0], [0, 3.78, 0], [0, 0, 3.87]], "born_charges_e": [{"site": "Ni1", "mean": 2.08, "tensor": [[2.28, -0.05, -0.28], [0, 2.03, -0.12], [-0.07, -0.08, 1.93]]}, {"site": "Ni2", "mean": 2.13, "tensor": [[1.9, 0, -0.01], [0, 2.28, 0], [-0.03, 0, 2.22]]}, {"site": "Ni3", "mean": 2.03, "tensor": [[1.91, 0, 0.19], [0, 2.31, 0], [0.21, 0, 1.88]]}, {"site": "Ni4", "mean": 2.1, "tensor": [[2.16, 0.01, 0.11], [-0.02, 2.02, 0], [0.08, 0.04, 2.13]]}, {"site": "Sn", "mean": 4.04, "tensor": [[4.12, 0, -0.13], [0, 4.18, 0], [-0.25, 0, 3.81]]}, {"site": "B1", "mean": 2.33, "tensor": [[3.14, 0, -0.21], [0, 0.64, 0], [0.09, 0, 3.19]]}, {"site": "B2", "mean": 2.31, "tensor": [[3.12, 0, -0.08], [0, 0.63, 0], [-0.03, 0, 3.19]]}, {"site": "O1", "mean": -1.88, "tensor": [[-2.75, 0, -0.01], [0, -1.24, 0], [0.03, 0, -1.64]]}, {"site": "O2", "mean": -1.97, "tensor": [[-1.92, 0, -0.37], [0, -1.35, 0], [-0.52, 0, -2.65]]}, {"site": "O3", "mean": -1.9, "tensor": [[-1.92, 0, 0.67], [0, -1.34, 0], [0.51, 0, -2.44]]}, {"site": "O4", "mean": -1.88, "tensor": [[-1.9, 0, 0.49], [0, -1.31, 0], [0.56, 0, -2.43]]}, {"site": "O5", "mean": -1.98, "tensor": [[-1.96, 0, -0.54], [0, -1.37, 0], [-0.39, 0, -2.62]]}, {"site": "O6", "mean": -1.87, "tensor": [[-2.77, 0, 0.03], [0, -1.29, 0], [-0.01, 0, -1.56]]}, {"site": "O7", "mean": -1.83, "tensor": [[-1.83, -0.04, -0.1], [-0.03, -1.76, 0.04], [-0.14, 0, -1.9]]}, {"site": "O8", "mean": -1.99, "tensor": [[-1.96, -0.13, 0.16], [-0.11, -2.35, 0.01], [0.18, 0.04, -1.67]]}], "infrared_active_frequencies_cm-1": [113, 126, 129, 135, 139, 157, 161, 165, 165, 171, 172, 183, 185, 188, 192, 200, 205, 219, 226, 236, 236, 240, 250, 251, 251, 264, 268, 271, 273, 279, 291, 292, 297, 299, 300, 308, 309, 309, 319, 330, 332, 339, 347, 364, 369, 374, 392, 393, 395, 428, 439, 450, 463, 472, 475, 488, 505, 509, 521, 549, 554, 580, 585, 605, 616, 620, 621, 637, 639, 640, 647, 660, 666, 669, 697, 764, 926, 930, 939, 945, 1171, 1178, 1200, 1204, 1257, 1272, 1309, 1310], "permittivity_that_each_adds": [0.0, 0.0, 0.0, 0.02, 0.01, 0.0, 0.01, 0.0, 0.01, 0.01, 0.0, 0.01, 0.04, 0.01, 0.0, 0.0, 0.01, 0.01, 0.01, 0.02, 0.01, 0.01, 0.02, 0.0, 0.7, 0.0, 0.0, 0.2, 0.01, 0.0, 0.07, 0.0, 0.01, 0.02, 0.02, 0.0, 0.55, 0.01, 0.25, 0.32, 0.04, 0.0, 0.02, 0.08, 0.05, 0.02, 0.05, 0.01, 0.41, 0.0, 0.23, 0.2, 0.0, 0.03, 0.13, 0.0, 0.05, 0.05, 0.14, 0.06, 0.04, 0.03, 0.03, 0.0, 0.01, 0.01, 0.01, 0.04, 0.0, 0.0, 0.03, 0.01, 0.0, 0.01, 0.07, 0.0, 0.0, 0.0, 0.0, 0.0, 0.07, 0.05, 0.04, 0.0, 0.1, 0.08, 0.01, 0.04], "other_optical_frequencies_cm-1": [69, 88, 108, 118, 121, 129, 134, 134, 151, 153, 161, 163, 166, 169, 171, 171, 175, 175, 176, 177, 184, 193, 201, 205, 210, 211, 214, 216, 217, 227, 233, 236, 239, 240, 254, 259, 260, 265, 266, 267, 275, 276, 278, 279, 280, 282, 285, 291, 295, 300, 302, 305, 306, 309, 313, 316, 323, 325, 331, 331, 347, 350, 350, 362, 365, 367, 376, 377, 382, 390, 391, 400, 433, 439, 442, 442, 449, 459, 460, 465, 466, 469, 485, 493, 499, 513, 515, 526, 537, 543, 548, 552, 594, 597, 600, 610, 617, 628, 628, 633, 633, 634, 638, 643, 654, 667, 668, 696, 696, 696, 763, 763, 765, 924, 927, 940, 941, 1178, 1179, 1191, 1212, 1254, 1313, 1326, 1342], "highest_polar_longitudinal_frequency_cm-1": 1359}, "structure": {"cell": {"a": 9.314, "b": 6.115, "c": 12.295}, "sites": [["Ni", "4a", 0, 0, 0], ["Ni", "4c", 0.0091, 0.25, 0.499], ["Ni", "4c", 0.2601, 0.25, 0.386], ["Ni", "8d", 0.0024, 0.5046, 0.7176], ["Sn", "4c", 0.2404, 0.25, 0.8837], ["B", "4c", 0.2272, 0.25, 0.1423], ["B", "4c", 0.2773, 0.25, 0.6365], ["O", "4c", 0.13, 0.25, 0.6411], ["O", "4c", 0.1505, 0.25, 0.0439], ["O", "4c", 0.1509, 0.25, 0.2377], ["O", "4c", 0.3531, 0.25, 0.5409], ["O", "4c", 0.3535, 0.25, 0.7347], ["O", "4c", 0.3752, 0.25, 0.1409], ["O", "8d", 0.1045, 0.0006, 0.8568], ["O", "8d", 0.1114, 0.51, 0.4221]], "relaxed_in": "r²SCAN+U (U = 2.4 eV on Ni)", "starting_structure": "a measured one from the Crystallography Open Database"}, "ground_state": {"method": "r²SCAN+U", "program": "dft", "energy_above_hull_meV_per_atom": 0, "magnetic_order": "antiferromagnetic"}, "notes_on_the_results": {"notes": ["Of the 4.58 that the ions add to the mean permittivity, 0.70 comes from the vibration at 251 cm⁻¹ (kinetic energy 71% O, 16% Ni and 10% B), 0.55 from that at 309 cm⁻¹ (63% O and 27% Ni) and 0.41 from that at 395 cm⁻¹ (79% O). The polar vibrations' mean frequency, weighted by what each adds and taken over inverse squares, is 340 cm⁻¹. That leaves out those under 185 cm⁻¹, which together add only 0.06.", "The lowest optical vibration's kinetic energy is 50% Ni, 26% Sn and 23% O, and the highest one's 72% B and 28% O.", "The structure's symmetry forbids piezoelectricity.", "For comparison, the crystal was relaxed again and calculated wholly in PBEsol, with a U of 6.2 eV on Ni. Its volume there is 0.1% smaller. Its gap on the k-mesh is then 2.93 eV. That gives a mean electronic permittivity of 4.33 and a static one of 9.06, with the lowest vibration at 68 cm⁻¹. That relaxation, and any run in PBEsol with phonons or Berry phases, count in this record's times, but not in its values."]}, "run_times": {"this_property": ["r²SCAN+U finite-difference Γ-point phonons with their ground state (72 atoms, 12 k-points, spin-polarised): 2.4 h on 16 vCPUs (Intel Xeon).", "r²SCAN+U single point with Berry-phase polarisation, 66 runs (72 atoms, 24 k-points, spin-polarised): 40 s to 4.0 min each on 16 vCPUs, summing to 2.2 h.", "HSE06 single point (72 atoms, 4 k-points, spin-polarised): 1.9 min on 16 vCPUs (Intel Xeon).", "HSE06 DFPT permittivity and Born charges with their ground state (72 atoms, 4 k-points, further k-points of its own for the field's response, spin-polarised): 28 min on 32 vCPUs (Intel Xeon).", "PBEsol+U single point, 2 runs (72 atoms, spin-polarised): 17 s (12 k-points) and 67 s (60 k-points) on 16 vCPUs (Intel Xeon).", "PBEsol+U relaxation (72 atoms, 12 k-points, spin-polarised, 5 steps): 62 s on 16 vCPUs (Intel Xeon).", "PBEsol+U single point with band energies, 2 runs (72 atoms, 60 k-points, spin-polarised): 39 s (bands at 19 k-points) and 4.8 min (bands at 67 k-points) on 16 vCPUs.", "PBEsol+U DFPT Γ-point phonons, permittivity and Born charges with their ground state (72 atoms, 12 k-points, further k-points of its own for the field's response, spin-polarised): 48 min on 16 vCPUs (Intel Xeon).", "Together these used 103 vCPU-hours."]}}